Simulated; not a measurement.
{"formula": "SmBS3", "space_group": "Pna2_1", "property": "lattice thermal conductivity", "of": {"temperature_K": 600}, "method": {"name": "the phonons' Boltzmann equation with three-phonon, four-phonon and isotope scattering, and wave-like tunnelling between branches, on forces from r²SCAN", "program": "Our DFT code, phono3py 4.13 and FourPhonon 1.3, with our own scripts for the force constants", "known_error": "In our test of r²SCAN near 300 K on 7 crystals with such strongly damped phonons, it was typically a factor of 1.4 from the measured value, and mostly too low."}, "notes": ["The conductivity is a mean over directions, for the perfect lattice as it is at 0 K, whether or not that survives to this temperature.", "The force constants were fitted to the forces in 70 randomly displaced supercells, with Born charges found by perturbation theory in our DFT code with r²SCAN.", "The strongest bonds set the cubic forces' share, which says little of a loosely held atom.", "The carriers' medians are weighted by the heat that each mode carries, and that of the free path needn't be the product of the other two. These medians follow whichever modes still carry the heat, so more scattering can raise them.", "Branches are counted from the lowest at each wavevector.", "The phonons' mesh has 315 wavevectors, and a listed mode's share of the heat is that of all its equivalent wavevectors together. The modes nearest Γ also stand for the longer waves that the mesh misses, so their shares, and those of the lowest frequencies, depend on the mesh. The four-phonon rates are sampled at random, so the lifetime and share of a mode that is scattered mostly that way can be far off.", "Tunnelling between branches is in the conductivity, and is left out of the shares of the heat and of the medians.", "The 4f levels of Sm, which scatter phonons and hold heat in a real crystal, are left out.", "An element's sites are numbered in the order in which the structure lists them.", "Wavevectors q are in the reciprocal axes of the conventional cell.", "Our tests of these vibrations against measurement had no crystal with a partly filled 4f shell in the core.", "The remaining notes are on the crystal's structure and ground state.", "Sm is calculated as trivalent, with its 4f electrons held in the core, so their moment and levels are left out. Its PAW file is pslibrary's, regenerated with an added f projector that was set by agreement with VASP.", "Sm's empty 4f level may really lie below the conduction band, and narrow the gap.", "The gap in r²SCAN is usually too narrow, unless a real 4f level lies inside it."], "caution": "Some of these results are doubtful; see the notes after them.", "values": {"conductivity_W_per_m_K": 0.93, "conductivity_by_axis_W_per_m_K": {"a": 0.88, "b": 0.81, "c": 1.1}, "isotopically_pure_conductivity_W_per_m_K": 0.93, "conductivity_in_100_nm_grains_W_per_m_K": 0.8, "conductivity_by_axis_within_one_100_nm_grain_W_per_m_K": {"a": 0.74, "b": 0.72, "c": 0.93}, "frequency_below_which_heat_is_carried_in_100_nm_grains_cm-1": {"50%": 41, "90%": 101}, "percent_of_heat_by_the_lowest_three_branches_in_100_nm_grains": 75, "lattice_thermal_diffusivity_mm2_per_s": 0.47, "isochoric_heat_capacity_MJ_per_m3_K": 1.95, "heat_carriers": {"median_free_path_nm": 16, "median_speed_km_per_s": 2.5, "median_lifetime_ps": 4.7, "percent_of_heat_capacity_that_carries_half_the_heat": 0.37}, "frequency_below_which_heat_is_carried_cm-1": {"50%": 38, "90%": 92}, "percent_of_heat_by_frequency_cm-1": {"0 to 20": 10, "20 to 40": 41, "40 to 60": 29, "60 to 80": 8, "80 to 100": 4, "100 to 120": 1, "120 to 140": 2, "140 to 160": 1, "over 160": 4}, "percent_of_heat_by_branch": {"1": 25, "2": 26, "3": 29, "4": 3, "5": 3, "6": 1, "7 to 60": 13}, "modes_that_carry_the_most_heat": [{"branch": 3, "at": "q = (0, 0, 1/5)", "equivalent_wavevectors": 2, "frequency_cm-1": 37, "speed_km_per_s": 4.7, "lifetime_ps": 11, "percent_of_heat": 5.1}, {"branch": 3, "at": "q = (1/7, 0, 0)", "equivalent_wavevectors": 2, "frequency_cm-1": 28, "speed_km_per_s": 4.2, "lifetime_ps": 16, "percent_of_heat": 5.1}, {"branch": 3, "at": "q = (1/7, 1/9, 0)", "equivalent_wavevectors": 4, "frequency_cm-1": 41, "speed_km_per_s": 4.3, "lifetime_ps": 6.2, "percent_of_heat": 3.4}, {"branch": 2, "at": "q = (1/7, 1/9, 1/5)", "equivalent_wavevectors": 8, "frequency_cm-1": 29, "speed_km_per_s": 2.4, "lifetime_ps": 9.9, "percent_of_heat": 3.2}, {"branch": 3, "at": "q = (1/7, 0, 1/5)", "equivalent_wavevectors": 4, "frequency_cm-1": 49, "speed_km_per_s": 4.5, "lifetime_ps": 4.8, "percent_of_heat": 3.2}, {"branch": 1, "at": "q = (1/7, 0, 0)", "equivalent_wavevectors": 2, "frequency_cm-1": 18, "speed_km_per_s": 2.8, "lifetime_ps": 21, "percent_of_heat": 2.8}, {"branch": 3, "at": "q = (1/7, 1/9, 1/5)", "equivalent_wavevectors": 8, "frequency_cm-1": 56, "speed_km_per_s": 4.1, "lifetime_ps": 2.8, "percent_of_heat": 2.7}, {"branch": 2, "at": "q = (0, 1/9, 0)", "equivalent_wavevectors": 2, "frequency_cm-1": 20, "speed_km_per_s": 3.1, "lifetime_ps": 17, "percent_of_heat": 2.6}], "heat_capacity_weighted_anharmonic_linewidth_percent_of_frequency": 6.2, "cubic_forces_at_classical_thermal_displacements_percent_of_harmonic": 23, "four_phonon_percent_of_heat_carrying_phonons_scattering": 21, "tunnelling_percent_of_conductivity": 27}, "structure": {"cell": {"a": 7.389, "b": 6.078, "c": 8.854}, "sites": [["Sm", "4a", 0.1177, 0.0619, 0], ["B", "4a", 0.1435, 0.5998, 0.1697], ["S", "4a", 0.0043, 0.3867, 0.5082], ["S", "4a", 0.1741, 0.8318, 0.2976], ["S", "4a", 0.2061, 0.8655, 0.6988]], "relaxed_in": "r²SCAN", "starting_structure": "a measured one from the Crystallography Open Database"}, "ground_state": {"method": "r²SCAN", "program": "our DFT code", "energy_above_hull_meV_per_atom": 0, "magnetic_order_without_4f_moments": "none"}, "notes_on_the_results": {"notes": ["The conductivity would be 26% higher without four-phonon scattering, and unchanged in the relaxation-time approximation.", "Our own correction for the longest sound waves, which phono3py's mesh samples poorly, gives 14% of the conductivity.", "The grains' walls are taken to scatter every phonon. The conductivity in grains includes 0.25 W/(m K) of tunnelling, which was calculated again with the walls' scattering added to the modes' widths. The values by axis within one grain include tunnelling.", "Tunnelling isn't calculated again for the mean values without four-phonon scattering and with one isotope of each element, but is held at 0.25 W/(m K).", "By the fitted force constants, the lowest optical mode at Γ is 72 cm⁻¹, with 94% of its kinetic energy on Sm; and the lowest mode of the waves that double the cell, at q = (1/2, 1/2, 0), is 24 cm⁻¹, with 68% of its kinetic energy on Sm and 30% on S (16% on S1). Under 40 cm⁻¹ the fit can be off by tens of cm⁻¹, and can hide a weak instability. A mode can be low because its atoms are heavy, so these shares needn't show which atom is held most loosely.", "At 600 K its phonons are strongly damped. Heat then also shifts their frequencies, which is left out, and can change the value by a third or more.", "A separate calculation of its harmonic spectrum, by frozen waves, found no imaginary mode at its own wavevectors."]}, "run_times": {"this_property": ["Drawing of randomly displaced supercells: 2 s on 4 vCPUs (Intel Xeon).", "Our DFT code, r²SCAN single point, 74 runs: from 7 s (60 atoms, 6 k-points) to 43 s (100 atoms, 12 k-points) on 16 vCPUs (AMD EPYC), summing to 20 min.", "Our DFT code, r²SCAN DFPT permittivity and Born charges with their ground state (20 atoms, 54 k-points, 96-point k-mesh for the field's response in a reduced basis): 2.5 min on 16 vCPUs (AMD EPYC).", "phono3py and FourPhonon, phonon Boltzmann transport with three-phonon scattering and randomly sampled four-phonon processes, after a fit of force constants to given forces (20 atoms, 315 three-phonon q-points): 7.4 min on 16 vCPUs (AMD EPYC).", "Together these used 7.9 vCPU-hours."]}}